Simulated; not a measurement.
{"formula": "Cu2CdGeTe2Se2", "space_group": "Fmm2", "property": "point defect", "of": {"defect": "Se vacancy"}, "method": {"name": "r²SCAN+rVV10 supercell at one k-point, searched from several starting structures in PBEsol, corrected for its size, and set against HSE06's band edges", "program": "VASP 6.6.1, with our DFT code for the band edges and the permittivity, and pydefect 0.10.1 for the correction", "known_error": "Seven anion vacancies' levels were 0.6 eV from measured ones on average; formation energies were 0.5 eV off for Schottky and Frenkel pairs, nearly all in halides, and a like calculation of neutral oxygen vacancies was 0.8 eV off; those tests had no host whose gap r²SCAN closes."}, "notes": ["The remaining notes are on the crystal's structure and ground state.", "r²SCAN+rVV10 puts Cu's and Ag's filled d levels too high, so such a compound's gap is typically 0.6 to 1.1 eV too narrow, and can close."], "caution": "Some of these results are doubtful; see the notes after them.", "structure": {"cell": {"a": 8.407, "b": 8.452, "c": 11.439}, "sites": [["Cu", "8b", 0.25, 0.25, 0], ["Cd", "4a", 0, 0, 0.2255], ["Ge", "4a", 0, 0, 0.732], ["Te", "8c", 0, 0.2381, 0.8752], ["Se", "8d", 0.2285, 0, 0.6016]], "relaxed_in": "r²SCAN+rVV10", "starting_structure": "a calculated one from the Open Quantum Materials Database"}, "values": {"host_band_gap_eV": 0.61, "stable_charges": [0], "further_charges_may_be_stable": true, "transition_levels": [], "formation_energy_with_fermi_level_at_valence_band_top_eV": {"0": 1.74}, "formation_energy_with_fermi_level_in_mid_gap_eV": 1.74, "growth_for_these_energies": {"favours_the_defect": "most", "chemical_potentials_from_elements_at_0_K_eV": {"Se": -0.51}, "in_equilibrium_with": ["the phases into which the crystal would decompose, in its place", "elemental Ge", "solid GeTe from Alexandria", "solid Cu₅Ge₂Se₇ (structure by analogy)", "solid Cu₃GeTe₄ (structure by analogy)"]}, "opposite_growth": {"chemical_potentials_from_elements_at_0_K_eV": {"Se": -0.45}, "in_equilibrium_with": ["the phases into which the crystal would decompose, in its place", "solid CdSe from the Materials Project", "solid GeTe from Alexandria", "solid Cu₅Ge₂Se₇ (structure by analogy)", "solid Cu₃GeTe₄ (structure by analogy)", "solid Cd₂GeSe₄ (structure by analogy)"], "adds_to_formation_energy_eV": 0.06}}, "ground_state": {"method": "r²SCAN+rVV10", "program": "our DFT code", "energy_above_hull_meV_per_atom": 30, "magnetic_order": "none"}, "notes_on_the_results": {"notes": ["Charges from +2 to 0 were calculated, in a supercell of 48 atoms whose images lie 11.0 Å apart. There, at one mean-value k-point, away from Γ, VASP relaxed six defect structures with PBEsol, and then, with r²SCAN+rVV10, the best at each charge that the defect held. A relaxation stops, often at its first step in the second functional, once it is predicted to gain under 4 meV more in the first or 8 meV in the second, and that gain is counted. One that runs out of steps may have up to 50 meV left. The size correction (after Kumagai and Oba) uses a static permittivity of 12.8 to 13.6 by axis, from our DFT code's perturbation theory with r²SCAN. That functional gives this crystal a direct gap of only 0.06 eV, so the permittivity is a rough one, from a coarse k-mesh that avoids the points of high symmetry.", "Aligned by the mean electrostatic potential, HSE06's valence-band top lies 0.42 eV below r²SCAN+rVV10's, and its conduction-band bottom 0.15 eV above r²SCAN+rVV10's, whose gap is 0.04 eV with the supercell's settings. Since its bands meet or nearly do, r²SCAN+rVV10's edges needn't be the same states as HSE06's, so whatever rests on them is rough. Spin–orbit coupling is left out, and may narrow that gap by up to a few tenths of an eV. Unless it is said below, a deep level stays put while those edges move, so its depth changes by that edge's shift.", "The defect is neutral at every Fermi level, with no level in the gap.", "At a charge of 0, its 2 nearest Cu (at first 2.42 Å away) move about 0.7 Å outwards, its nearest Ge (at first 2.43 Å away) moves about 0.5 Å inwards, and its nearest Cd (at first 2.69 Å away) moves about 0.7 Å outwards.", "These energies put the crystal 30 meV per atom above its competing phases of other formulas, which is within the functional's error, so it is taken as level with them, which narrows the chemical potentials' range or fixes them.", "No run was made at a negative charge, since the search stops where PBEsol shows no level of the defect's own for more electrons, so such a state isn't ruled out."]}, "run_times": {"this_property": ["Our DFT code, r²SCAN single point, 2 runs (8 atoms): 12 s (4×4×4 k-mesh) and 37 s (432 k-points) on 4 vCPUs (AMD EPYC).", "Our DFT code, r²SCAN single point with band energies (8 atoms, 245 k-points, bands at 183 k-points): 16 s on 16 vCPUs (AMD EPYC).", "Our DFT code, r²SCAN single point with band energies, 3 runs (8 atoms): from 17 s (5×5×5 k-mesh, bands at 4 k-points) to 25 s (245 k-points, bands at 4 k-points) on 4 vCPUs (AMD EPYC), summing to 64 s.", "Our DFT code, HSE06 single point with band energies, 2 runs (8 atoms, 75 k-points): 90 s (bands at 4 k-points) and 1.7 min (bands at 3 k-points) on 16 vCPUs (AMD EPYC).", "Our DFT code, HSE06 single point (8 atoms, 75 k-points): 66 s on 16 vCPUs (AMD EPYC).", "Our DFT code, r²SCAN DFPT permittivity and Born charges with their ground state (8 atoms, 45 k-points): 14 min on 4 vCPUs (AMD EPYC).", "Our DFT code, r²SCAN DFPT Γ-point phonons with their ground state (8 atoms, 45 k-points): 14 min on 16 vCPUs (AMD EPYC).", "pydefect, finite-size charge corrections, 3 runs: 2 to 3 s each on 4 vCPUs, summing to 7 s.", "Its runs, timed or not, include those on the perfect crystal, and any on an element, but not those behind its hull of competing phases."]}}